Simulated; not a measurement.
{"formula": "Sr2AuSn3", "space_group": "Cm", "property": "optical response and colour of a metal", "method": {"name": "r²SCAN", "program": "dft", "known_error": "In our tests on 21 metals, its reflectance near 633 nm missed the measured one by 4 percentage points in the median, but by 19 to 28 in copper, TiN and AuAl₂, and in an earlier test by 38 in VN."}, "notes": ["The spectrum is that of independent particles, without local fields or spin–orbit coupling. The free electrons' damping isn't calculated, but taken as 0.1 eV. The transitions between bands are smeared by 0.1 eV, and their lifetimes, which would smooth peaks and dips, are left out.", "A reflectance is a flat surface's at normal incidence, and the colour is that of its mirror reflection in daylight. They and ε are means over polarisations. The film is free-standing and has that mean ε, and the sunlight is AM1.5G. The sphere is far smaller than the wavelength, and a value for a range is a mean over photon energy. The dip is the lowest clear local minimum from 390 to 750 nm, and its place is only rough.", "The lowest plasmon is taken as the first energy at which ε₁ rises through zero with an ε₂ under 2, or under 5 if that zero is sharp. The strongest peak of energy loss can lie far higher. Over 8 eV ε₁ often grazes zero, so the plasmon can be many eV wide, and another zero could have counted. Its energy hasn't been tested against measurement."], "structure": {"cell": {"a": 11.718, "b": 4.952, "c": 7.854, "beta": 131.42}, "sites": [["Sr", "2a", 0, 0, 0], ["Sr", "2a", 0.1131, 0, 0.6103], ["Au", "2a", 0.386, 0, 0.5778], ["Sn", "2a", 0.3922, 0, 0.2124], ["Sn", "2a", 0.6927, 0, 0.9837], ["Sn", "2a", 0.7316, 0, 0.4104]], "relaxed_in": "r²SCAN", "starting_structure": "a calculated one from the Alexandria database"}, "values": {"unscreened_plasma_energy_of_free_electrons_eV": 2.89, "least_unscreened_plasma_energy_over_polarisations_eV": 2.26, "polarisation_of_plasmon_and_onset": "in the direction in which the crystal conducts best", "lowest_plasmon_eV": 12.06, "interband_onset_eV": null, "reflectance_percent": {"450 nm": 56, "550 nm": 54, "633 nm": 53, "650 nm": 53}, "permittivity_at_633_nm": {"ε1": 2.1, "ε2": 20}, "dip_in_reflectance": {"wavelength_nm": 600, "reflectance_percent": 51}, "interband_ε2": {"0.5 eV": 58, "0.75 eV": 38, "1 eV": 29, "1.25 eV": 30, "1.5 eV": 25, "2 eV": 20, "3 eV": 15, "5 eV": 5.0}, "colour_CIELAB": {"L*": 79, "a*": -2, "b*": -2, "C*": 3}, "sunlight_absorbed_by_an_opaque_piece_percent": 43, "daylight_through_a_10_nm_film_percent": 21, "width_of_hyperbolic_range_eV": 0.0, "absorption_of_a_small_sphere_in_water_um2_per_um3": {"400 to 700 nm": 14, "700 to 1350 nm": 5.2}, "mean_interband_ε2_from_800_to_2500_nm": 35}, "ground_state": {"method": "r²SCAN", "program": "dft", "energy_above_hull_meV_per_atom": 86, "magnetic_order": "none"}, "notes_on_the_results": {"notes": ["The free electrons' plasma energy is 2.89 eV (3.3 along b, 3.0 perpendicular to the bc plane and 2.3 along c). The plasmon is given for light polarised in the direction in which the crystal conducts best. That polarisation's ε₁ first rises through zero at 1.97 eV, but with an ε₂ of 15 that is too damped to count as a plasmon. The lowest zero that is sharp, or has little loss, is the plasmon at 12.06 eV.", "Up to 8 eV, the mean ε₂ of the transitions between bands has a local peak of 59 at 0.5 eV. For light polarised in the direction in which the crystal conducts best, the ε₂ of the transitions between bands is already over 1 at 0.3 eV, the lowest energy that is looked at, so no onset is given. A clear window, in which it stays under 1 just above the plasmon, is looked for only where the plasmon lies under 5 eV.", "At 633 nm, by axis, ε is −2.8 + 22i at 25° from a, −0.20 + 15i along b and 9.2 + 22i at 16° from c. Depending on the polarisation, the reflectance runs from 50 to 57%, a contrast of 7 points.", "The absorption of a small sphere of it in water has no strong, clear peak between 0.5 and 5 eV, but rises to 106 μm² per μm³ by 5 eV. The sphere's plasmon needs ε₁ near −3.5 and a small ε₂.", "From 0.3 eV, the lowest energy that is looked at, to 2.42 eV, ε₁ is negative for one polarisation and positive for another. But to count as hyperbolic it has to be larger in size than ε₂ in both, and no such range is 0.05 eV wide. Within that stretch it comes nearest at 0.59 eV, where ε is −20 + 66i along b and 15 + 48i at 15° from c.", "The remaining notes are on the crystal's structure and ground state.", "Another structure of this formula, one from Alexandria in space group Fmmm, lies 55 meV per atom below the crystal."]}, "run_times": {"this_property": ["r²SCAN single point with independent-particle optics (6 atoms, 360 k-points, 98 bands, k·p interpolation between the k-points): 3.9 min on 4 vCPUs (Intel Xeon)."]}}